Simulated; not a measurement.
{"fragment": "CHC", "formula": "C2H", "face": "RuAl(100)", "about": "Part of a network of reactions for the thermal atomic layer deposition of RuAl on itself. The slab was cut from the crystal at rev-vdW-DF2's lattice (a = 2.993 Å), and is 8.8 Å thick, with its lowest 57% of atoms held and Al outermost. In rev-vdW-DF2 it had the lowest surface energy of 8 endings of 5 low-index faces that aren't polar, each in its smallest cell, at chemical potentials midway between those of the film's equilibria with its two neighbouring solids. In rev-vdW-DF2's tests of this slab with Cl, CO and an adatom, a finer k-mesh than the energies' moved an energy of adsorption by up to 0.02 eV (0.9%), a wider cell (where the site was the same) by 0.02 eV (0.9%), and more held layers by 0.02 eV (1.2%), where the percentages are of those energies' mean size.", "method": "Plane-wave PAW DFT. rev-vdW-DF2 made the structures and vibrations, from starts that learned potentials proposed, and r²SCAN+rVV10, optB88-vdW and RPBE are single points on those structures. optB88-vdW is close kin to rev-vdW-DF2, so their agreement shows little, and RPBE has no dispersion, so it binds large fragments too weakly. A star marks what is adsorbed. Each fragment is alone in its cell on a clean face, where a film that grows is crowded and rough. Energies are electronic, with no zero-point energy unless they say so. The slab is Al48Ru36, with its lowest 48 atoms held, in a cell of 1.07 nm² by 27.5 Å, with a dipole correction. Its k-mesh is 2×2 shifted for structures and 3×3 for energies, which are extrapolated from a Gaussian smearing of 0.2 eV. Each energy had a search for lower electronic states. rev-vdW-DF2's also tested for a magnet, and the other methods have spin only where it found one. Free molecules and solids were relaxed in rev-vdW-DF2 too, in cells and meshes of their own, and each method has one cutoff for them and the slab. Atoms count as bonded within 1.22 times the sum of their covalent radii plus 0.1 Å, and hollows of different stacking aren't told apart. Wavenumbers are with the slab held still, so by the reduced mass the stretch of a bond to one of its atoms is too low, by up to about half where that atom is much the lighter.", "search": "The learned potential PET-MAD relaxed 40 starts, which were made by docking it at random sites. It then tried 16 changes to the lowest. Another learned potential relaxed 96 more starts. DFT relaxed 5 of the proposed structures.", "known_errors": ["Against 9 binding energies of H, O and small molecules on Ru, Rh and Ir, derived from measurements, the mean absolute error was 0.33 eV (29% of the mean size) in rev-vdW-DF2, 0.49 (43%) in r²SCAN+rVV10, 0.33 (29%) in optB88-vdW and 0.29 (25%) in RPBE. In rev-vdW-DF2, all of them were too strong. RPBE's error is mostly that of NH₃ and two alkanes, which it binds too weakly or not at all. In rev-vdW-DF2, 7 differences between them of over 0.2 eV (0.61 on average) were 25% off, and 100% had the right sign. So rev-vdW-DF2 missed our pass mark (0.2 eV and 25%, with differences under 50% off and 85% right in sign). Trends between faces are barely tested. No measured case had a halogen, a precursor or a large ligand, or was on Mo or a compound.", "A random 75 early fragments were searched again, about three times as hard and from another seed. In rev-vdW-DF2 that found a state over 0.1 eV lower (3% of a mean formation energy) in 6 of them, by at most 0.8 eV. The larger ones among them had had about 50 to 65 starts on PET-MAD, where later ones have 112."], "formation_energy_eV": {"reaction": "2 CH4(g) → CHC* + 3.5 H2(g)", "rev-vdW-DF2": 3.45, "r²SCAN+rVV10": 3.9, "optB88-vdW": 3.39, "RPBE": 3.94, "range": "0.55 eV, 15% of their mean size (0.51 eV without RPBE)", "signs": "agree"}, "in_rev-vdW-DF2": {"bonded": "C to 4 Al and 1 Ru; C to 1 Al", "bonds_to_the_slab_Å": {"C1–Al(s)": [1.96, 2.28, 2.31, 2.55], "C1–Ru(s)": [2.28], "C2–Al(s)": [2.01]}, "own_bonds_Å": {"C1–C2": 1.38, "C2–H3": 1.1}, "bader_charge_e": -2.07, "bader_charges_e": {"C1": -1.38, "C2": -0.7, "H3": 0.02}, "work_function_eV": {"clean": 3.36, "with_it": 3.63}, "d_band_centre_of_the_bonded_atoms_when_clean_eV": -1.24, "largest_move_of_a_slab_atom_Å": 0.21, "poses_and_their_eV_above_it_on_the_structures_mesh": [["C to 4 Al and 1 Ru; C to 1 Al", 0.0], ["C to 2 Al and 1 Ru (×2); H to 1 Al", 0.05], ["C to 1 Al", 0.22]], "structure_Å": "C1 0.00 0.00 0.93; C2 1.12 0.18 1.73; H3 1.05 0.13 2.83; Ru(s) 0.32 0.08 -1.32; Al(s) 0.73 -1.95 0.02; Al(s) -0.10 2.11 0.01; Al(s) 2.39 0.48 0.21; Al(s) -1.77 -0.34 0.16"}, "run_times": ["a search for a fragment's poses with the learned potential PET-MAD (87 atoms): 111 s on 16 vCPUs (AMD EPYC).", "relaxations with a learned potential, and not DFT (87 atoms): 10 s on one shared H100.", "rev-vdW-DF2 relaxation of a slab, 6 runs (84 to 87 atoms): 28 to 140 s each on 16 vCPUs (AMD EPYC).", "rev-vdW-DF2 single point on a slab, with a search for lower electronic states, 4 runs (84 to 87 atoms): 16 to 362 s each on 16 vCPUs (AMD EPYC).", "r²SCAN+rVV10 single point on a slab, with a search for lower electronic states, 2 runs (84 to 87 atoms): 105 to 209 s each on 16 vCPUs (AMD EPYC).", "optB88-vdW single point on a slab, with a search for lower electronic states, 2 runs (84 to 87 atoms): 30 to 68 s each on 16 vCPUs (AMD EPYC).", "RPBE single point on a slab, with a search for lower electronic states, 2 runs (84 to 87 atoms): 25 to 58 s each on 16 vCPUs (AMD EPYC).", "rev-vdW-DF2 force constants of an adsorbate by finite differences in the DFT code (87 atoms): 322 s on 16 vCPUs (AMD EPYC)."]}